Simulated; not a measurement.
{"material": "amorphous SiO₂/largely crystalline HfO₂ with an oxide layer of 75% Ac and 25% Pb", "family": "dipole layers between amorphous silica and largely crystalline hafnia", "design": {"dopant": "Pb", "codopant": "Ac", "share": 75}, "added_cations_1e14_per_cm2": {"Ac": 5.44, "Pb": 1.81}, "method": "Learned potentials made this structure. NEP89 quenched the two films, and PET-MAD relaxed them, and then, with every mass set to 25 u, melted the middle of the stack at 5000 K, held it at 3200 K for 4.5 ps, cooled it to 1400 K in 9 ps and then to 100 K, and relaxed it. r²SCAN at 500 eV (PAW, Γ point, dipole correction) then relaxed it for up to 12 steps, towards 0.12 eV/Å. Atoms tagged 0 stayed where the potentials put them, and those tagged 2 moved as one body. The undoped stacks' and crystalline oxides' values were calculated beforehand in the DFT code, with the same PAW files. A threshold shift is the vacuum step of a blank, which is the same stack with a layer of HfO₂, less this stack's.", "check_against_measurements": "This method missed its check: for six elements, differences between mean shifts were 0.32 V off, where 0.25 was allowed and predicting no change gives 0.44. That supports a large change's direction, and not its size. The other quantities are unchecked. No measured shift was compared for Ac. No measured shift was compared for Pb.", "limits": "There is no silicon channel, gate metal or fixed charge, and the layer was put at the interface by hand. The potentials have no explicit long-range electrostatics. PET-MAD's energies favour large dipoles more than r²SCAN's do, so it probably exaggerates differences between layers. The slab's free faces can set its gap. The melt's height is fixed by an assumed volume for each oxide, which the added thickness mostly repeats.", "note": "This is one small glass. Its step scatters from glass to glass by 0.6 to 1.2 V, depending on the layer, so only the mean of many is a prediction. A state's shares are as the DFT code divides it among the atoms, and another division would give other shares.", "zero_of_the_shifts": "The blank only adds HfO₂ to HfO₂, which should shift nothing, yet its vacuum step lies 0.26 ± 0.05 V from that of the stack with no layer, for an unknown cause. So the zero of these shifts is unsure by about that much, and those from the blank were mostly more negative than the measured ones.", "threshold_shift_of_all_cells_V": {"mean": -0.815, "standard_error": 0.072, "cells": 127, "mean_from_the_stack_with_no_layer": -0.549}, "r2SCAN": {"vacuum_step_hafnia_less_silica_eV": -0.328, "slab_gap_eV": 3.65, "highest_filled_state_shares": {"Si": 0.0, "O": 0.77, "Hf": 0.03, "Pb": 0.18, "Ac": 0.02}, "lowest_empty_state_shares": {"Si": 0.02, "O": 0.45, "Hf": 0.02, "Pb": 0.45, "Ac": 0.06}, "threshold_shift_V": -0.939, "largest_force_left_eV_per_angstrom": 0.434, "dopants": {"Ac": {"effective_coordination_number": 5.66, "oxygen_bond_angstrom": 2.558, "share_of_its_oxygens_on_Si": 0.21, "share_of_its_oxygens_on_Hf": 0.79}, "Pb": {"effective_coordination_number": 5.05, "oxygen_bond_angstrom": 2.498, "share_of_its_oxygens_on_Si": 0.38, "share_of_its_oxygens_on_Hf": 0.54}}, "Si_O_Si_bridges": 45, "oxygens_on_one_Si": 6, "O_O_bonds": 0}, "structure_from_the_learned_potentials": {"cell_angstrom": [10.5, 10.5, 30.0], "elements": "Si O Si O O O O O O Si O O Si O O O Si O O O Si O O O Si O O O O O Si O Si Si Si Si Si Si O O O O O Si Si O O O Si O O Si O Si Si O O Si O Si O O O O Si O O O O O Si O O O O Hf O O O O Hf O O Hf O Hf Hf O O O O O Hf O Hf O Hf O Hf Hf Hf O Hf O Hf O Hf O Hf O O Hf O O Hf O Hf O O O O O O Hf Hf Hf Hf O O O O Hf O O O O O O O O O Hf O O Pb Ac O O O Pb Ac O O Ac O Ac O Ac Ac O O O O", "tags": "1101011001111011100000001111101011110001110010010010100110011011100100011222211212221212111121121112121222112221121122111211122112222222111122121111111111111111111", "positions_angstrom": [[8.266, 5.768, 11.594], [8.598, 4.238, 11.345], [9.562, 9.841, 6.649], [0.547, 7.495, 14.198], [8.583, 8.67, 6.041], [2.022, 5.463, 12.415], [2.123, 1.057, 12.006], [3.155, 3.699, 8.204], [9.185, 4.072, 5.944], [5.667, 6.588, 13.174], [2.56, 0.737, 9.56], [0.07, 0.507, 10.509], [7.92, 8.097, 9.814], [2.905, 9.26, 7.936], [3.752, 9.547, 10.836], [5.714, 3.217, 10.069], [2.762, 9.634, 9.501], [1.441, 1.63, 7.639], [7.373, 2.01, 6.123], [2.531, 6.176, 7.654], [7.741, 3.559, 6.575], [5.068, 5.57, 7.933], [2.299, 7.861, 5.713], [6.284, 1.317, 8.395], [1.448, 1.368, 10.55], [1.276, 2.87, 9.978], [9.356, 8.804, 9.652], [4.16, 3.96, 12.042], [9.2, 2.423, 13.031], [8.574, 0.166, 7.665], [7.207, 9.052, 12.812], [7.752, 3.458, 8.23], [3.564, 0.194, 12.033], [6.959, 2.503, 9.285], [5.254, 2.887, 11.587], [8.126, 2.781, 11.909], [7.122, 0.737, 7.138], [2.515, 6.272, 6.036], [0.587, 4.054, 7.659], [4.696, 1.383, 11.854], [6.593, 2.929, 12.547], [3.41, 5.557, 10.055], [2.121, 0.061, 5.735], [1.067, 1.28, 6.07], [9.943, 7.78, 13.117], [4.037, 5.784, 5.559], [10.129, 0.573, 5.736], [1.449, 8.809, 9.966], [3.575, 5.255, 8.488], [0.416, 9.106, 7.16], [6.957, 5.889, 12.521], [7.108, 8.424, 6.739], [8.5, 8.364, 13.584], [5.492, 5.781, 6.373], [1.964, 9.177, 6.61], [7.249, 8.804, 11.163], [5.965, 8.172, 13.435], [1.657, 3.068, 8.376], [7.347, 8.009, 8.299], [3.4, 5.373, 11.658], [8.077, 6.535, 10.209], [6.373, 9.893, 6.58], [4.422, 3.15, 15.592], [4.362, 6.594, 12.209], [0.059, 9.377, 10.521], [0.985, 2.749, 5.361], [1.237, 5.369, 5.488], [7.915, 1.948, 10.504], [6.233, 7.219, 6.107], [6.572, 4.59, 6.047], [0.334, 4.105, 6.058], [7.147, 0.039, 13.38], [2.057, 5.414, 15.485], [2.372, 8.227, 22.818], [0.609, 3.294, 24.633], [4.121, 7.114, 23.105], [5.867, 5.707, 22.619], [2.267, 1.064, 18.13], [4.129, 2.179, 21.008], [7.625, 0.487, 24.57], [6.041, 8.198, 20.456], [4.117, 3.298, 24.632], [0.616, 0.485, 24.576], [4.115, 1.863, 23.107], [0.412, 9.586, 20.497], [0.621, 7.111, 23.112], [9.314, 6.095, 20.381], [7.613, 3.297, 24.629], [7.726, 7.11, 21.076], [0.783, 6.931, 20.926], [5.168, 8.777, 18.727], [9.299, 9.886, 16.445], [9.364, 4.446, 24.206], [0.519, 1.794, 15.717], [4.034, 6.699, 18.642], [2.36, 0.45, 22.622], [9.154, 0.031, 20.483], [8.171, 4.497, 19.615], [5.586, 4.74, 16.168], [2.363, 4.446, 24.207], [2.172, 8.735, 20.66], [5.865, 2.978, 22.811], [0.41, 0.414, 17.102], [4.114, 5.738, 24.573], [0.611, 1.86, 23.104], [4.128, 8.546, 24.633], [8.564, 4.906, 17.3], [7.148, 3.618, 16.632], [5.866, 4.448, 24.201], [7.621, 8.546, 24.631], [5.872, 8.23, 22.81], [3.484, 9.753, 17.81], [10.065, 3.621, 17.942], [9.364, 5.706, 22.626], [1.956, 5.095, 20.473], [3.303, 10.221, 19.948], [9.374, 9.699, 24.202], [9.375, 8.228, 22.818], [2.16, 3.326, 19.51], [0.503, 1.794, 20.993], [7.67, 9.395, 19.75], [0.626, 8.543, 24.639], [3.892, 5.3, 20.371], [2.417, 1.511, 20.262], [9.622, 2.919, 19.762], [7.616, 1.862, 23.1], [5.874, 9.696, 24.202], [0.021, 4.462, 20.675], [5.014, 10.312, 16.561], [5.869, 0.454, 22.619], [7.612, 5.739, 24.578], [7.621, 7.113, 23.106], [4.118, 0.487, 24.575], [2.362, 2.974, 22.821], [9.37, 0.453, 22.615], [2.358, 5.702, 22.623], [2.449, 8.155, 18.799], [3.967, 7.564, 16.787], [4.078, 7.761, 21.021], [9.28, 6.668, 18.452], [0.615, 5.735, 24.583], [2.373, 9.696, 24.207], [8.084, 1.846, 20.767], [9.363, 2.981, 22.813], [0.685, 7.092, 17.149], [5.323, 1.157, 14.727], [9.793, 0.983, 18.801], [9.572, 6.338, 12.403], [2.009, 5.724, 18.553], [9.758, 0.483, 14.125], [2.976, 7.651, 14.685], [5.169, 5.929, 14.535], [9.661, 5.382, 15.771], [2.272, 3.585, 17.123], [10.456, 8.896, 12.057], [7.231, 8.562, 17.226], [7.006, 6.259, 16.741], [5.768, 4.037, 20.327], [0.435, 4.598, 13.991], [3.732, 10.108, 13.508], [4.509, 4.829, 17.809], [5.948, 6.528, 19.412], [1.886, 9.575, 16.484]]}, "structure_after_r2SCAN": {"cell_angstrom": [10.5, 10.5, 30.0], "elements": "Si O Si O O O O O O Si O O Si O O O Si O O O Si O O O Si O O O O O Si O Si Si Si Si Si Si O O O O O Si Si O O O Si O O Si O Si Si O O Si O Si O O O O Si O O O O O Si O O O O Hf O O O O Hf O O Hf O Hf Hf O O O O O Hf O Hf O Hf O Hf Hf Hf O Hf O Hf O Hf O Hf O O Hf O O Hf O Hf O O O O O O Hf Hf Hf Hf O O O O Hf O O O O O O O O O Hf O O Pb Ac O O O Pb Ac O O Ac O Ac O Ac Ac O O O O", "tags": "1101011001111011100000001111101011110001110010010010100110011011100100011222211212221212111121121112121222112221121122111211122112222222111122121111111111111111111", "positions_angstrom": [[8.42, 5.709, 11.531], [8.7, 4.176, 11.236], [9.562, 9.841, 6.649], [0.526, 7.269, 14.143], [8.583, 8.67, 6.041], [2.493, 5.883, 12.55], [2.188, 1.038, 11.984], [3.155, 3.699, 8.204], [9.185, 4.072, 5.944], [5.918, 6.426, 13.09], [2.584, 0.729, 9.526], [0.109, 0.472, 10.482], [7.879, 8.043, 9.827], [2.905, 9.26, 7.936], [3.779, 9.525, 10.804], [5.726, 3.219, 10.054], [2.786, 9.626, 9.5], [1.441, 1.63, 7.639], [7.373, 2.01, 6.123], [2.531, 6.176, 7.654], [7.741, 3.559, 6.575], [5.068, 5.57, 7.933], [2.299, 7.861, 5.713], [6.284, 1.317, 8.395], [1.488, 1.337, 10.544], [1.29, 2.848, 9.974], [9.355, 8.704, 9.786], [4.103, 3.874, 11.951], [9.276, 2.364, 12.934], [8.574, 0.166, 7.665], [7.218, 8.967, 12.716], [7.752, 3.458, 8.23], [3.634, 0.163, 12.032], [6.962, 2.496, 9.289], [5.276, 2.846, 11.577], [8.173, 2.754, 11.864], [7.122, 0.737, 7.138], [2.515, 6.272, 6.036], [0.587, 4.054, 7.659], [4.77, 1.33, 11.811], [6.639, 2.947, 12.498], [3.327, 5.556, 10.025], [2.121, 0.061, 5.735], [1.067, 1.28, 6.07], [10.065, 7.701, 12.979], [4.037, 5.784, 5.559], [10.129, 0.573, 5.736], [1.462, 8.786, 9.888], [3.575, 5.255, 8.488], [0.416, 9.106, 7.16], [7.385, 5.803, 12.778], [7.108, 8.424, 6.739], [8.585, 8.255, 13.295], [5.492, 5.781, 6.373], [1.964, 9.177, 6.61], [7.112, 8.778, 11.071], [6.072, 8.022, 13.439], [1.657, 3.068, 8.376], [7.347, 8.009, 8.299], [3.678, 5.43, 11.6], [7.948, 6.47, 10.203], [6.373, 9.893, 6.58], [4.265, 2.939, 15.299], [5.016, 6.369, 11.734], [0.111, 9.34, 10.539], [0.985, 2.749, 5.361], [1.237, 5.369, 5.488], [7.925, 1.908, 10.467], [6.233, 7.219, 6.107], [6.572, 4.59, 6.047], [0.334, 4.105, 6.058], [7.193, -0.046, 13.254], [2.017, 5.255, 15.444], [2.309, 7.707, 22.61], [0.546, 2.773, 24.425], [4.058, 6.593, 22.897], [5.804, 5.186, 22.411], [2.272, 0.606, 17.972], [4.05, 1.682, 20.81], [7.562, -0.034, 24.362], [6.008, 7.748, 20.294], [4.054, 2.777, 24.423], [0.553, -0.036, 24.368], [4.052, 1.342, 22.898], [0.394, 9.115, 20.275], [0.558, 6.59, 22.903], [9.216, 5.59, 20.118], [7.55, 2.776, 24.421], [7.654, 6.577, 20.88], [0.715, 6.441, 20.716], [5.175, 8.504, 18.661], [9.307, 9.524, 16.189], [9.301, 3.926, 23.998], [0.626, 1.338, 15.632], [3.989, 6.23, 18.464], [2.297, -0.07, 22.413], [9.142, -0.438, 20.276], [8.074, 3.985, 19.402], [5.478, 4.47, 15.914], [2.3, 3.925, 23.998], [2.128, 8.226, 20.457], [5.802, 2.458, 22.603], [0.423, -0.087, 16.937], [4.051, 5.217, 24.364], [0.548, 1.34, 22.896], [4.064, 8.025, 24.425], [8.503, 4.434, 16.968], [6.982, 3.181, 16.218], [5.803, 3.927, 23.992], [7.558, 8.026, 24.423], [5.809, 7.71, 22.602], [3.523, 9.352, 17.704], [9.931, 3.131, 17.697], [9.301, 5.186, 22.418], [1.891, 4.613, 20.256], [3.231, 9.746, 19.818], [9.311, 9.178, 23.994], [9.312, 7.708, 22.61], [2.07, 2.846, 19.302], [0.414, 1.304, 20.796], [7.691, 8.88, 19.598], [0.563, 8.023, 24.43], [3.836, 4.835, 20.183], [2.331, 1.032, 20.059], [9.534, 2.446, 19.532], [7.554, 1.342, 22.892], [5.811, 9.175, 23.993], [-0.054, 3.98, 20.432], [5.016, 9.959, 16.446], [5.806, -0.067, 22.411], [7.549, 5.218, 24.37], [7.558, 6.593, 22.898], [4.055, -0.034, 24.367], [2.299, 2.454, 22.613], [9.307, -0.068, 22.407], [2.294, 5.182, 22.415], [2.46, 7.701, 18.584], [4.188, 7.154, 16.654], [4.034, 7.267, 20.815], [9.177, 6.107, 18.199], [0.552, 5.215, 24.375], [2.31, 9.175, 23.999], [8.024, 1.35, 20.568], [9.3, 2.46, 22.605], [0.665, 6.67, 16.914], [5.532, 1.042, 14.792], [9.766, 0.512, 18.592], [9.846, 6.34, 12.053], [1.957, 5.274, 18.368], [9.755, 0.358, 14.036], [3.077, 7.576, 14.551], [5.113, 5.715, 14.268], [9.667, 4.885, 15.503], [2.178, 3.178, 16.893], [10.711, 8.899, 12.092], [7.069, 8.114, 17.081], [6.996, 5.809, 16.437], [5.71, 3.536, 20.14], [0.62, 4.613, 13.692], [3.816, 10.009, 13.462], [4.481, 4.394, 17.607], [5.924, 6.153, 19.127], [1.937, 9.086, 16.328]]}, "run_times": ["melt and quench of 2 cells with the learned potential PET-MAD, 64 runs (163 atoms): 2,033 to 6,212 s each on 4 vCPUs (AMD EPYC, Intel Xeon).", "r²SCAN relaxation, 128 runs (163 atoms): 341 to 1,994 s each on 16 vCPUs (AMD EPYC, Intel Xeon).", "HSE06 single point, 4 runs (163 atoms): 802 to 1,280 s each on 16 vCPUs (AMD EPYC, Intel Xeon)."]}